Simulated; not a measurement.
{"what": "The passage of one Cd atom through monolayer 1H-WS₂ with two neighbouring S vacancies in the upper face.", "series": ["Metals through monolayer 1H-WS₂ with two neighbouring S vacancies in the upper face (the metal changes)", "Cd through openings in monolayer 1H-WS₂ (the opening changes)"], "method": "Plane-wave PAW DFT in our DFT code, with a smooth cutoff about 390 eV, Gaussian smearing of 0.01 eV, a dipole correction and a search for lower electronic states at each minimum and top. Structures, and every value that names no other method, are from r²SCAN+rVV10 on Γ alone, at its own lattice constant. The values of HSE06+rVV10, rev-vdW-DF2, RPBE are single points at those structures, and not their own minima or saddles. HSE06's rVV10 has our DFT code's own fitted damping. RPBE has no dispersion. Each value under energies includes the change that r²SCAN+rVV10 gave on a Γ-centred 3×3 k-mesh. The periodic cell is neutral, with one guest, and the sheet free-standing, with no substrate, metal film or field. Energies are static, with no zero-point or thermal terms, and with collinear spin and no spin–orbit coupling.", "search": "The learned potential PET-MAD-S 1.6 proposed the structures: it dropped the atom on up to ten spots of each face (or of one, where they're alike) and put it at 16 random places in the sheet, all within 2.3 Å of the defect's middle, and relaxed 14 ways through, of which 2 had their minima relaxed in DFT. The minima and tops given here were then relaxed in r²SCAN+rVV10, with every atom free and the cell fixed, the tops by a climbing elastic band. The atom was also dropped into the widest channel in r²SCAN+rVV10 itself. The path is the lowest over all those hops, which may be joined through copies by symmetry. Hops that looked far lower than the highest weren't climbed. No path was tried on which the atom stays behind in place of one of the sheet's, so a lower route may exist. The landings and the path were chosen on the coarser k-mesh. In choosing the deepest minimum, one more within 0.15 eV of the lowest was also compared on the finer one.", "lab_check": "The barriers are unchecked, as we found no measured one for a metal's passage through a known opening. Against related measurements, mostly on supported sheets or bulk crystals, r²SCAN+rVV10 missed two of our marks. Taking a top under the free atom's energy plus 0.3 eV as passable, it gave 4 of 5 reported outcomes (3 of them inferred with DFT's help), but not the only one that was blocked, Au at bilayer silica. For K on graphene it gave a binding 46% (0.46 eV) stronger, and a height just over 7% lower, than those on graphite, against marks of 25% and 7%. It met our marks on 6 bond lengths in graphene's holes (1.2% off on average; 4 are EXAFS fits of N-doped carbon powders) and on adatoms' sites and magnetism (5 of 6 right, but not Co's site).", "known_errors": "The search can miss a lower path or minimum. A second one, with other random starts and twice the effort, moved 5 of 58 random cases' barriers by over 0.1 eV: one down by 0.4 eV (53%), and four up by 8 to 14%. Another learned potential led DFT to a barrier over 0.1 eV lower in 2 of 27 (by 4 to 5%), and to such a deeper minimum in 1 of 28 (by 7% of its binding). Cells about twice as large moved 10 barriers by 0.05 eV on average (1.5% of their mean, but 45% of the smallest), and their binding energies by up to 7%, though the cases that depend most on the k-mesh weren't among them. In 4 cases VASP, on the same structures, differed by up to 0.02 eV in the barrier (at most 8%) and up to 0.13 eV in the binding energy (29% of that one).", "definitions": "A minimum counts if the guest has pulled none of the sheet's atoms from its place and lies within 3.1 Å of the defect's axis, or else only where no other was found. A landing is the lowest such one that an atom dropped from that side relaxed into, which can lie within the sheet, or at which the proposed paths stopped at over 2.1 Å from the middle on that side, if the way from there has the same top. A barrier is the path's top over that landing, so it leaves out the energy to get away again afterwards. The binding energy is the free atom's and the empty sheet's, less that of the deepest minimum that counts, which needn't lie on the path. A height is over the sheet's middle plane, as that lies about the atom. The solid metal is hcp Cd.", "empty_sheet": {"cell": "W27S52", "unstrained_lattice_constant_A": 3.17, "faces_are_alike": false, "widest_straight_channel_radius_to_the_nuclei_A": 1.66, "cell_moment_muB": {"r²SCAN+rVV10": 0.0, "HSE06+rVV10": 0.0, "rev-vdW-DF2": 0.0, "RPBE": 0.0}, "highest_filled_and_lowest_empty_level_from_the_upper_vacuum_eV": {"r²SCAN+rVV10": [-5.89, -4.6], "HSE06+rVV10": [-6.15, -4.44]}, "about": "This is the lowest form that was found from starts near the plain cut. One whose atoms have hopped to other sites could be lower.", "largest_move_as_the_opening_relaxed_A": 0.27}, "free_atom_moment_muB": {"r²SCAN+rVV10": 0.0, "HSE06+rVV10": 0.0, "rev-vdW-DF2": 0.0, "RPBE": 0.0}, "outcome": "In r²SCAN+rVV10 the cell's moment is 2 μB at the upper landing and 0 at the top, so the barrier assumes that the spin changes freely on the way.", "energies": {"barrier_from_above_eV": {"r²SCAN+rVV10": 5.6, "HSE06+rVV10": 5.69, "rev-vdW-DF2": 5.6, "RPBE": 5.96}, "barrier_from_below_eV": {"r²SCAN+rVV10": 5.45, "HSE06+rVV10": 5.45, "rev-vdW-DF2": 5.87, "RPBE": 6.54}, "binding_energy_eV": {"r²SCAN+rVV10": 0.37, "HSE06+rVV10": 0.46, "rev-vdW-DF2": -0.11, "RPBE": -0.73}, "top_over_the_free_atom_eV": {"r²SCAN+rVV10": 5.23, "HSE06+rVV10": 5.23, "rev-vdW-DF2": 5.71, "RPBE": 6.7}, "deepest_minimum_over_the_solid_metal_eV": {"r²SCAN+rVV10": 0.96}, "top_over_the_solid_metal_eV": {"r²SCAN+rVV10": 6.56}, "deepest_minimum_over_an_adatom_on_the_perfect_sheet_eV": {"r²SCAN+rVV10": -0.15, "HSE06+rVV10": -0.24, "rev-vdW-DF2": 0.27, "RPBE": 0.58}, "top_over_an_adatom_on_the_perfect_sheet_eV": {"r²SCAN+rVV10": 5.44, "HSE06+rVV10": 5.45, "rev-vdW-DF2": 5.87, "RPBE": 6.55}}, "agreement": {"barrier_from_above": "The 4 functionals span 0.36 eV (6% of r²SCAN+rVV10's value), and agree on the sign.", "binding_energy": "The 4 functionals span 1.19 eV (322% of r²SCAN+rVV10's value), and differ in sign.", "top_over_the_free_atom": "The 4 functionals span 1.47 eV (28% of r²SCAN+rVV10's value), and agree on the sign."}, "rates": {"about": "log₁₀ of the passages a second of an atom at the upper landing, by Arrhenius's law with an assumed, and not calculated, attempt frequency of 10¹³ per second. It leaves out getting away on the far side, and the atom's leaving by easier ways.", "at_100_C": {"r²SCAN+rVV10": -62.6, "HSE06+rVV10": -63.8, "rev-vdW-DF2": -62.6, "RPBE": -67.5, "spread_in_decades": 4.9}, "at_400_C": {"r²SCAN+rVV10": -28.9, "HSE06+rVV10": -29.6, "rev-vdW-DF2": -28.9, "RPBE": -31.6, "spread_in_decades": 2.7}}, "landing_from_above": {"height_A": 2.45, "nearest_neighbours_A": {"W": [3.03, 3.04, 3.11]}, "guest_hirshfeld_moment_muB": 0.6, "guest_bader_charge_e": 0.3, "largest_move_of_a_sheet_atom_A": 0.12, "cell_moment_muB": {"r²SCAN+rVV10": 2.0, "HSE06+rVV10": 2.0, "rev-vdW-DF2": 2.0, "RPBE": 2.0}, "highest_filled_and_lowest_empty_level_from_the_upper_vacuum_eV": {"r²SCAN+rVV10": [-5.08, -4.63], "HSE06+rVV10": [-5.31, -4.45]}}, "landing_from_below": {"height_A": -4.47, "nearest_neighbours_A": {"S": [3.39, 3.45, 3.45]}, "guest_hirshfeld_moment_muB": 0.0, "guest_bader_charge_e": 0.09, "largest_move_of_a_sheet_atom_A": 0.02, "cell_moment_muB": {"r²SCAN+rVV10": 0.0, "HSE06+rVV10": 0.0, "rev-vdW-DF2": 0.0, "RPBE": 0.0}, "highest_filled_and_lowest_empty_level_from_the_upper_vacuum_eV": {"r²SCAN+rVV10": [-5.56, -4.61], "HSE06+rVV10": [-5.74, -4.44]}}, "top_of_the_path": {"height_A": -0.02, "nearest_neighbours_A": {"S": [2.48, 2.68], "W": [2.56, 2.62, 2.76, 2.98]}, "guest_hirshfeld_moment_muB": 0.0, "guest_bader_charge_e": 0.34, "sheet_bonds_opened": ["S–W from 2.37 to 4.72 Å", "S–W from 2.38 to 3.70 Å"], "sheet_bonds_made": ["S–W from 3.99 to 2.62 Å"], "largest_move_of_a_sheet_atom_A": 1.97, "cell_moment_muB": {"r²SCAN+rVV10": 0.0, "HSE06+rVV10": 0.0, "rev-vdW-DF2": 0.0, "RPBE": 0.0}, "highest_filled_and_lowest_empty_level_from_the_upper_vacuum_eV": {"r²SCAN+rVV10": [-5.44, -5.11], "HSE06+rVV10": [-5.69, -5.0]}, "energy_of_bending_the_sheet_alone_eV": 6.79}, "path": {"about": "From above to below, in r²SCAN+rVV10, without the finer mesh. Energies count from the landing from above, and the images' include the smearing's entropy.", "steps": [{"minimum_eV": 0.0, "height_A": 2.45, "nearest_neighbours_A": {"W": [3.03, 3.04, 3.11]}}, {"hop": "climbed", "top_eV": 5.53, "images_height_A": [2.45, 1.9, 1.43, -0.02, -1.15, -2.43, -3.54, -4.58, -4.54], "images_eV": [0.0, 2.18, 4.63, 5.53, 5.16, 4.26, 0.73, 0.16, 0.16], "images_cell_moment_muB": [2.0, 0.0, 0.0, 0.0, 0.0, 0.0, 0.0, 0.0, 0.0]}, {"minimum_eV": 0.16, "height_A": -4.54, "nearest_neighbours_A": {"S": [3.45, 3.5, 3.5]}}, {"hop": "not climbed, as it looked far lower than the highest"}, {"minimum_eV": 0.15, "height_A": -4.47, "nearest_neighbours_A": {"S": [3.39, 3.45, 3.45]}}], "crosses_this_far_from_the_axis_A": 1.1, "higher_paths_tops_eV": [5.71]}, "structures": {"about": "Cartesian positions in Å, from r²SCAN+rVV10, of the guest and of 24 of the sheet's atoms about its way.", "cell": [[14.265, 8.236, 0.0], [-14.265, 8.236, 0.0], [0.0, 0.0, 17.0]], "empty": ["W 2.26 -0.50 -0.12", "S 3.82 -1.36 1.51", "S 3.96 -1.36 -1.60", "S -3.84 1.38 1.53", "S -3.96 1.39 -1.59", "W -0.72 -0.42 -0.20", "S 0.77 -1.39 -1.75", "W -2.30 2.25 -0.09", "S -0.82 1.36 -1.75", "S -2.33 4.03 1.52", "S -2.40 4.11 -1.60", "W 0.70 2.21 -0.12", "S 2.15 1.24 1.50", "S 2.37 1.37 -1.62", "W -0.79 5.00 -0.03", "S 0.73 3.99 1.51", "S 0.80 4.10 -1.60", "W -2.32 -3.15 -0.02", "S -0.73 -4.01 1.53", "S -0.77 -4.12 -1.59", "W 0.80 -3.12 -0.10", "W -3.89 -0.43 -0.02", "S -2.17 -1.25 1.49", "S -2.35 -1.36 -1.65"], "landing_from_above": ["Cd -0.74 1.31 2.35", "W 2.29 -0.49 -0.11", "S 3.85 -1.37 1.52", "S 3.96 -1.36 -1.60", "S -3.90 1.38 1.54", "S -4.00 1.37 -1.60", "W -0.71 -0.44 -0.12", "S 0.77 -1.37 -1.71", "W -2.39 2.28 -0.10", "S -0.82 1.36 -1.66", "S -2.35 4.05 1.54", "S -2.39 4.14 -1.61", "W 0.79 2.19 -0.12", "S 2.27 1.26 1.52", "S 2.41 1.36 -1.64", "W -0.80 5.00 -0.02", "S 0.75 3.99 1.51", "S 0.80 4.10 -1.59", "W -2.33 -3.16 -0.01", "S -0.73 -4.02 1.54", "S -0.77 -4.11 -1.58", "W 0.80 -3.11 -0.07", "W -3.91 -0.43 -0.01", "S -2.23 -1.30 1.52", "S -2.35 -1.35 -1.61"], "landing_from_below": ["Cd -0.95 -0.55 -4.62", "W 2.26 -0.50 -0.12", "S 3.82 -1.36 1.51", "S 3.96 -1.36 -1.60", "S -3.84 1.38 1.53", "S -3.96 1.39 -1.59", "W -0.72 -0.42 -0.21", "S 0.78 -1.39 -1.76", "W -2.30 2.25 -0.10", "S -0.82 1.37 -1.76", "S -2.33 4.03 1.52", "S -2.40 4.11 -1.60", "W 0.70 2.21 -0.12", "S 2.15 1.24 1.50", "S 2.37 1.37 -1.62", "W -0.79 5.00 -0.03", "S 0.73 3.99 1.51", "S 0.80 4.10 -1.60", "W -2.32 -3.15 -0.02", "S -0.73 -4.01 1.53", "S -0.77 -4.12 -1.59", "W 0.80 -3.12 -0.10", "W -3.89 -0.43 -0.02", "S -2.16 -1.25 1.48", "S -2.36 -1.36 -1.65"], "top_of_the_path": ["Cd -1.09 0.35 0.02", "W 2.35 -0.47 0.05", "S 3.88 -1.41 1.60", "S 3.91 -1.36 -1.55", "S -3.80 1.47 1.39", "S -4.01 1.38 -1.68", "W 0.10 -1.63 1.13", "S 0.64 -1.44 -1.22", "W -2.42 2.58 -0.32", "S -0.83 1.80 -1.97", "S -2.35 4.17 1.44", "S -2.46 4.39 -1.77", "W 0.70 2.44 -0.20", "S 2.16 1.41 1.53", "S 2.33 1.35 -1.57", "W -0.81 5.11 -0.12", "S 0.69 4.12 1.48", "S 0.84 4.25 -1.68", "W -2.39 -3.24 0.02", "S -0.73 -4.06 1.63", "S -0.87 -4.20 -1.62", "W 0.89 -3.53 -0.18", "W -3.97 -0.45 -0.04", "S -2.33 -1.41 1.61", "S -2.44 -1.44 -1.56"]}, "run_times": ["relaxation with r²SCAN+rVV10 in our DFT code (3 atoms): 5 s on 8 vCPUs (AMD EPYC).", "starting structures, relaxed by the learned potential PET-MAD-S 1.6 (79 atoms): 59 s on 4 vCPUs (AMD EPYC).", "r²SCAN+rVV10 relaxations in our DFT code, with searches for lower electronic states, 26 runs (79 to 80 atoms): 67 to 725 s each on 16 vCPUs (AMD EPYC, Intel Xeon).", "a search for resting places and paths, by the learned potential PET-MAD-S 1.6 (80 atoms): 1,252 s on 8 vCPUs (AMD EPYC).", "r²SCAN+rVV10 climbing elastic band in our DFT code, with a search for lower electronic states at its top, 2 runs (80 atoms): 1,598 to 1,908 s each on 16 vCPUs (AMD EPYC, Intel Xeon).", "single points in our DFT code, with searches for lower electronic states, by r²SCAN+rVV10, rev-vdW-DF2, RPBE, 6 runs (1 to 80 atoms): 16 to 1,044 s each on 16 vCPUs (AMD EPYC, AMD EPYC 9755, Intel Xeon).", "HSE06+rVV10 single point in our DFT code, started from r²SCAN+rVV10's, with searches for lower electronic states, 4 runs (1 to 80 atoms): 13 to 49 s each on one H100.", "single points in our DFT code, with searches for lower electronic states, by r²SCAN+rVV10 (79 atoms): 341 s on 16 vCPUs (Intel Xeon).", "HSE06+rVV10 single point in our DFT code, started from r²SCAN+rVV10's, with searches for lower electronic states (79 atoms): 25 s on one H200.", "r²SCAN+rVV10 relaxation of the solid metal in our DFT code (2 atoms): 7 s on 8 vCPUs (AMD EPYC)."]}